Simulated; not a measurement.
{"title": "Selective deposition: Ru(tmm)(CO)₃ [tricarbonyl(trimethylenemethane)ruthenium] on a layer of the inhibitor SiMe₃(NMe₂) [(dimethylamino)trimethylsilane] on amorphous HfO₂ with 6.7 OH per nm²", "layer": {"each_molecule_binds_by": "SiMe₃(NMe₂) + H* → SiC₃H₉* + C₂H₇N", "note": "The layer is taken as given here, whether or not it would form and last at a process's temperature."}, "notation": "A star marks what is bound to the surface, and an inhibitor's group is written as its formula in square brackets.", "series": [{"series": "Selective deposition: Ru(tmm)(CO)₃ [tricarbonyl(trimethylenemethane)ruthenium] on a layer of SiMe₃(NMe₂) [(dimethylamino)trimethylsilane] on each surface", "what_changes": "the surface"}, {"series": "Selective deposition: each precursor on a layer of SiMe₃(NMe₂) [(dimethylamino)trimethylsilane] on amorphous HfO₂ with 6.7 OH per nm²", "what_changes": "the precursor"}, {"series": "Selective deposition: Ru(tmm)(CO)₃ [tricarbonyl(trimethylenemethane)ruthenium] on a layer of each inhibitor on amorphous HfO₂ with 6.7 OH per nm²", "what_changes": "the inhibitor"}], "method": {"slab": "The slab was cut from a glass that the learned potential PET-MAD-S 1.6 quenched from the melt, and that r²SCAN+rVV10 relaxed to zero stress. Its lower part is held, and carries three split water molecules. That potential placed the water, and annealed the slab, and r²SCAN+rVV10 then chose among several forms. Learned potentials proposed the layer's packing. For this record DFT relaxed all but the 49 held atoms of the slab's 141 (Hf₂₈Si₃C₉H₃₈O₆₃), in a periodic cell of 11.05 by 10.82 Å at 92° (1.19 nm²) that is 32.5 Å high. Those atoms and that height are the full layer's.", "dft": "Plane-wave PAW DFT, with a cutoff of 540 eV (around which the plane waves fade out), the Γ point alone, Gaussian smearing of 0.01 eV and a dipole correction. Each gas is one molecule in a box, at the same cutoff. Structures were converged on r²SCAN+rVV10's own forces, to 0.05 eV/Å, or at worst 0.1, unless a doubt says otherwise, by our optimiser, in which a learned potential only chooses the next point. Each energy is then a single point with a search for lower electronic states, magnetic ones included. The values in HSE06-D3(BJ), optB88-vdW, rev-vdW-DF2 and ωB97M-V are such single points on r²SCAN+rVV10's structures, and not those methods' own minima or saddles.", "search": "The structures were proposed by the potential PET-MAD (PET-MAD-S 1.6, learned from r²SCAN without spin), with D3(BJ) added. For binding, the whole precursor was dropped on the layer from up to 32 starts, and the lowest were briefly annealed with the layer. A reaction's own start counts as bound too, unless the potential's way in to it has a hump that would hinder it. A lower start behind such a hump is noted, or listed as a reaction if it binds by over 1.8 eV. Each search's energies count from the lowest, in DFT, of a few forms of the layer alone, among them any lower one that it had itself made. These reactions were searched, unless a note says otherwise: the sort that is fastest on the clean face and up to two others, at the roomiest places that the layer leaves, and the likeliest of a few sorts of attack on the inhibitor. For each, the precursor was lowered into the layer from up to 32 starts, held with its bonds half made, and annealed. The lowest structures were climbed to saddles, or scanned along those bonds. Where the top was low, the precursor was also drawn back out by stages, to look for a higher point on its way in. DFT then converged the best path's top and its products, but didn't follow the path between them. A saddle has a negative curvature in DFT along the reacting bonds, and may have soft unstable motions besides. Where none was reached, the top is a structure that springs held, without the springs' energy, which can lie above or below the true saddle. Where the way in has a top too, the values are for the one whose free energy at 500 K is estimated to be higher, and each rate takes whichever is higher by its own method and temperature. A second learned potential also annealed some of the best structures, and its structure is used where DFT found that clearly lower. A lower pose or path, or another reaction altogether, may exist.", "states": "All of these are r²SCAN+rVV10's, unless a key names another method. An atom's number is its place in the cell, and a bonded neighbour is any atom within about 1.3 times the sum of the covalent radii, which at a saddle can be a mere contact. Energies count from the surface before the step, with any arriving gas far away. A slab's gap and edges are those of the whole thin slab at its k-points, surface states and underside included, so they aren't the material's own. The dipole is the whole cell's, and is positive where its positive end is on top. The room above a site is the mean distance to the inhibitors' nearest heavy atom from points 1.5, 3 and 4.5 Å above it, each counted up to 6 Å. Positions are those of the precursor and the atoms that hold it, with the vacuum along +z.", "rates": "Rates are by transition-state theory, from each named method's energies on r²SCAN+rVV10's structures, with a value for each temperature. The spread is the range of the methods' logarithms. rev-vdW-DF2 and optB88-vdW are close kin, so their agreement shows little. Gases are ideal, with their translation, rigid rotation, symmetry number and spin. Estimated vibrations come from a rule of ours, which turns a gas's rigid motions into soft vibrations and is fitted to calculated ones, so their prefactors are only typical ones. On 919 calculated states, most of them outside that fit, it misses the free energy's thermal part by 12% on average (about 13-fold in a rate at 280 °C), and by far more with bulky ligands, so it's shifted to match a like calculated state where there is one. For a bulky precursor that is bonded or reacting on an insulator's layer, that shift instead comes from fits of ours to how tightly its structure is held, made on about 4,000 calculated states. With each face left out in turn, they miss those states' thermal part by 5% on average (about threefold in a rate at 250 °C). They're less sure in the most crowded states, and at a top that is no saddle. Every site is taken to cover 0.2 nm², to match the calculated one, to ignore its neighbours and to trap each molecule that strikes it while it's empty. Desorption follows from that by detailed balance. “At once” marks a constant over kT/h, about 10¹³ s⁻¹, where this theory fails and no spread is given. A reaction's rate is how fast an unreacted site is converted for good, if that were its only reaction. A product can fall back until its by-product leaves, or until a further step uses it up, which is assumed to take a second. Only the time that a site spends unreacted is counted, so a rate can exceed that step's. The rate includes the wait for a molecule, so it can't exceed the collisions, and methods that all reach that limit may still differ on the barrier. Tunnelling, other conformers and a weakly bound molecule's free gliding are left out, so the spread isn't the whole error. These are single steps on an ideal face, and not rates of growth."}, "known_errors": ["A second check judged r²SCAN+rVV10's mean errors by pass marks that we fixed beforehand. Its measurements are mostly of small molecules, and its desorptions mostly of weakly bound ones, near 200 K. The 55 free-energy barriers to desorption from metals were 22% off, mostly too high, which passes, but is no better than guessing one value for all (rev-vdW-DF2 was 30% off, mostly too low, and misses). Without Au and Ag r²SCAN+rVV10's error is 32%, which would miss. The 31 on bare oxides and graphite were 18% off, which passes (rev-vdW-DF2 was 29% off, and misses). The 20 prefactors of desorption were 1.5 decades off, mostly too high, which only just passes, but is no better than guessing one value for all. The 16 free-energy barriers to a first reaction on metals were 26% off, mostly too low, which misses (rev-vdW-DF2 was 26% off, mostly too low, and misses). The 14 free-energy barriers to a layer's decomposition on metals were 51% off, mostly too high, which misses, and is no better than guessing one value for all (rev-vdW-DF2 was 50% off, and misses). The worst was four times too high, in a perfect layer that left its fragments no free site, and 3 more layers gave no value. The 10 chances that a precursor reacts at a collision were 4.2 decades off, too high in 8, which misses, and is no better than guessing one value for all (rev-vdW-DF2 was 4.0 decades off, too high in 8, and misses). About half of those references are our estimates from the dose that saturates a face, whereas the calculation is for its best site. The 12 chances that H₂ or CH₄ reacts at a collision with a metal were 1.6 decades off, too high in 12, which passes (rev-vdW-DF2 was 1.0 decades off, too high in 10, and passes). The 43 full layers' densities were 27% off, which misses. On metals the outcome was right for 42 of 43 molecules that react on heating, and 18 of 27 that leave whole, which misses. Another 5 of its slowest cases hadn't ended. No rate was checked for a precursor of Mo, Ru or Hf, on a native oxide, or for any precursor on a layer.", "The layer is one packing in a small periodic cell, on an ideal slab, and a missing molecule repeats in every cell. A real layer has a range of gaps, and boundaries and dirt, and can spread aside to make room. A co-reactant can also change it, as by hydrolysing a silane's remaining ligands. So these numbers don't say whether a real film grows. No barrier in a layer has been checked against a measurement.", "Forty cases on layers were searched again, from another seed and with twice the effort. In r²SCAN+rVV10, 76 bound states moved by 0.06 eV on average (5% of the binding), and three were lower by 0.2 to 0.9 eV. 126 reactions' tops moved by 0.15 eV (13% of their mean distance from the gas's level): 12 were lower by 0.2 to 1.3 eV, and 14 higher by 0.2 to 1.0. Both searches share their potentials and their rules for sites, and can miss the same path.", "Outside the rates, energies are electronic ones, extrapolated to no smearing, with no zero-point, thermal or entropy terms and no spin–orbit coupling. They hold for this slab and coverage, and the slab's size wasn't varied for this case.", "These are calculated steps on ideal slabs, and no forecast of whether or where a film grows, even where the methods agree. A rule that we built on such steps called 22 of 50 published cases of selective deposition rightly (44%), where always saying “no selectivity” gets 25."], "doubts": ["This is one patch of 1.2 nm² of one glass, whose sites differ from each other and from other patches'."], "on_the_layer_with_one_molecule_missing": {"the_layer_alone": {"room_above_the_roomiest_site_Å": 4.4, "gap_eV": {"r²SCAN+rVV10": 4.33, "HSE06-D3(BJ)": 5.29}, "band_edges_from_the_vacuum_eV": {"r²SCAN+rVV10": {"highest_filled": -5.56, "lowest_empty": -1.23}, "HSE06-D3(BJ)": {"highest_filled": -6.25, "lowest_empty": -0.97}}, "dipole_e_Å": 0.58}, "binding": {"value": {"quantity": "adsorption energy of the whole precursor, which is negative where it binds", "eV": {"r²SCAN+rVV10": -0.78, "HSE06-D3(BJ)": -0.91, "optB88-vdW": -0.97, "rev-vdW-DF2": -0.66, "ωB97M-V": -0.85}, "agreement": "The slab's 5 methods with dispersion agree on the sign, and span 0.31 eV, or 40% of r²SCAN+rVV10's value."}, "held_by": "no bond or hydrogen bond, going by distances", "shortest_distances_Å": {"its C to the face's H": 2.45}, "height_of_its_Ru_above_the_undisturbed_layer's_highest_heavy_atom_Å": -0.9, "bader_charge_of_the_bound_molecule_e": -0.01}, "reactions": [{"sort": "loss of its CO to the gas", "equation": "Ru(tmm)(CO)₃ → Ru(tmm)(CO)₂* + CO", "outcome": "DFT converged a saddle. The top of the way in is no saddle, but a structure with the precursor's bonds to the surface held as at the start of the learned potential's path, which was the highest point on its way in.", "doubts": ["Some of these results are doubtful; see the notes after them."], "values": [{"quantity": "energy of the saddle, from the layer and the gas apart", "eV": {"r²SCAN+rVV10": 1.08, "HSE06-D3(BJ)": 1.07, "optB88-vdW": 0.95, "rev-vdW-DF2": 1.35, "ωB97M-V": 0.9}, "agreement": "The slab's 5 methods with dispersion agree on the sign, and span 0.45 eV, or 42% of r²SCAN+rVV10's value."}, {"quantity": "barrier, from the bound precursor to the saddle", "eV": {"r²SCAN+rVV10": 1.86, "HSE06-D3(BJ)": 1.98, "optB88-vdW": 1.91, "rev-vdW-DF2": 2.02, "ωB97M-V": 1.75}, "agreement": "The slab's 5 methods with dispersion span 0.27 eV, or 15% of r²SCAN+rVV10's value."}, {"quantity": "that top less the same reaction's on the clean face, each from its own reactants apart, in its own cell and at its own best site, which needn't be the same one", "eV": {"r²SCAN+rVV10": 0.38, "HSE06-D3(BJ)": 0.36, "optB88-vdW": 0.37, "rev-vdW-DF2": 0.46, "ωB97M-V": 0.19}, "agreement": "The slab's 5 methods with dispersion agree on the sign, and span 0.27 eV, or 71% of r²SCAN+rVV10's value."}, {"quantity": "reaction energy with all the products on the surface, from the layer and the gas apart", "eV": {"r²SCAN+rVV10": 0.53, "HSE06-D3(BJ)": 0.32, "optB88-vdW": 0.34, "rev-vdW-DF2": 0.77, "ωB97M-V": 0.07}, "agreement": "The slab's 5 methods with dispersion agree on the sign, and span 0.70 eV, or 132% of r²SCAN+rVV10's value."}, {"quantity": "reaction energy with its last product in the gas, from the layer and the gas apart", "eV": {"r²SCAN+rVV10": 0.79, "HSE06-D3(BJ)": 0.63, "optB88-vdW": 0.67, "rev-vdW-DF2": 1.0, "ωB97M-V": 0.35}, "agreement": "The slab's 5 methods with dispersion agree on the sign, and span 0.65 eV, or 82% of r²SCAN+rVV10's value."}], "states": [{"state": "the top of the way in", "energy_eV": 0.82, "height_of_its_Ru_above_the_undisturbed_layer's_highest_heavy_atom_Å": -2.5}, {"state": "the reaction's top", "energy_eV": 1.08, "lengths_Å": {"Ru130–O77": 2.62, "Ru130–C141": 2.58}, "height_of_its_Ru_above_the_undisturbed_layer's_highest_heavy_atom_Å": -2.6, "bonded_neighbours_Å": {"O77": "H103 0.99, Hf73 2.11, Hf74 2.27", "Ru130": "C143 1.88, C145 1.88, C132 2.06, C134 2.12, C133 2.28, C131 2.33", "C141": "O142 1.14"}, "bader_charges_e": {"O77": -1.34, "Ru130": 0.89, "C141": 1.08}, "gap_eV": {"r²SCAN+rVV10": 2.89, "HSE06-D3(BJ)": 3.78}, "dipole_e_Å": 0.4}, {"state": "the products on the surface", "energy_eV": 0.53, "lengths_Å": {"Ru130–O77": 2.23, "Ru130–C141": 5.25}, "height_of_its_Ru_above_the_undisturbed_layer's_highest_heavy_atom_Å": -3.1, "bonded_neighbours_Å": {"O77": "H103 0.99, Hf73 2.15, Hf74 2.33, Ru130 2.23", "Ru130": "C145 1.89, C143 1.90, C132 2.05, C134 2.17, C133 2.23, C131 2.28, O77 2.23", "C141": "O142 1.13"}, "bader_charges_e": {"O77": -1.3, "Ru130": 0.86, "C141": 1.22}, "gap_eV": {"r²SCAN+rVV10": 3.65, "HSE06-D3(BJ)": 4.77}, "dipole_e_Å": 0.45}, {"state": "the surface without what leaves", "energy_eV": 0.79, "lengths_Å": {"Ru130–O77": 2.24}, "height_of_its_Ru_above_the_undisturbed_layer's_highest_heavy_atom_Å": -3.1, "bonded_neighbours_Å": {"O77": "H103 0.99, Hf73 2.16, Hf74 2.33, Ru130 2.24", "Ru130": "C145 1.88, C143 1.90, C132 2.05, C134 2.16, C133 2.23, C131 2.33, O77 2.24"}, "bader_charges_e": {"O77": -1.3, "Ru130": 0.85}, "gap_eV": {"r²SCAN+rVV10": 3.63, "HSE06-D3(BJ)": 4.73}, "dipole_e_Å": 0.48}], "positions_Å": {"the reaction's top": "Hf73 7.62 10.96 15.17; Hf74 4.59 12.13 16.06; O77 6.14 10.57 16.63; H103 6.01 9.60 16.73; Ru130 7.49 10.87 18.87; C131 7.28 13.04 19.68; C132 8.52 12.64 19.12; C133 8.59 12.49 17.69; C134 9.20 11.62 19.87; H135 7.17 13.08 20.76; H136 6.67 13.73 19.10; H137 9.53 12.17 17.26; H138 7.99 13.17 17.09; H139 10.12 11.21 19.48; H140 9.12 11.64 20.95; C141 4.97 11.21 19.27; O142 4.36 11.35 20.23; C143 7.07 9.92 20.43; O144 7.01 9.43 21.47; C145 8.50 9.44 18.17; O146 9.32 8.69 17.88"}, "notes_on_the_results": {"doubts": ["Its saddle wasn't followed down to the reactants and the products.", "The springs bear a force of up to 1.5 eV/Å in the top of the way in, so it may lie some tenths of an eV from a true saddle."]}}, {"sort": "addition of the face's O–H to its tmm ligand and its Ru", "equation": "O–H* + Ru(tmm)(CO)₃ → O–Ru(CO)₃(tmm·H)*"}], "not_searched": ["No attack on the inhibitor was searched, since none of the usual sorts suits it and this precursor."], "rates": {"celsius": [150, 250, 350], "gas_pressure_Pa": 10, "log10_collisions_with_a_site_per_second": [4.2, 4.2, 4.1], "the_whole_molecule": {"vibrations": "estimated", "entropy_of_adsorption_J_per_mol_K_at_250_C_and_1_bar": -184, "desorption": {"log10_prefactor_per_second_at_250_C": 17.6, "arrhenius_activation_energy_eV_at_250_C": {"r²SCAN+rVV10": 0.66, "rev-vdW-DF2": 0.55, "optB88-vdW": 0.85, "HSE06-D3(BJ)": 0.8, "ωB97M-V": 0.74}, "log10_rate_constant_per_second": {"r²SCAN+rVV10": [9.6, 11.2, 12.2], "rev-vdW-DF2": [11.0, 12.3, 13.1], "optB88-vdW": [7.4, 9.3, 10.6], "HSE06-D3(BJ)": [8.0, 9.9, 11.1], "ωB97M-V": [8.8, 10.5, 11.6], "spread": [3.6, 3.0, 2.5]}}, "log10_share_of_sites_taken_if_it_did_not_react": {"r²SCAN+rVV10": [-5.4, -7.0, -8.0], "rev-vdW-DF2": [-6.8, -8.1, -9.0], "optB88-vdW": [-3.2, -5.2, -6.5], "HSE06-D3(BJ)": [-3.8, -5.7, -7.0], "ωB97M-V": [-4.6, -6.3, -7.5], "spread": [3.6, 2.9, 2.5]}}, "reactions": [{"equation": "Ru(tmm)(CO)₃ → Ru(tmm)(CO)₂* + CO", "vibrations": "estimated", "over_its_transition_state_from_the_bound_molecule": {"log10_prefactor_per_second_at_250_C": 12.3, "arrhenius_activation_energy_eV_at_250_C": {"r²SCAN+rVV10": 1.84, "rev-vdW-DF2": 1.99, "optB88-vdW": 1.89, "HSE06-D3(BJ)": 1.96, "ωB97M-V": 1.73}, "log10_rate_constant_per_second": {"r²SCAN+rVV10": [-9.6, -5.4, -2.6], "rev-vdW-DF2": [-11.4, -6.9, -3.8], "optB88-vdW": [-10.2, -5.9, -3.0], "HSE06-D3(BJ)": [-11.0, -6.6, -3.5], "ωB97M-V": [-8.3, -4.3, -1.7], "spread": [3.1, 2.6, 2.1]}}, "log10_reverse_rate_constant_per_second": {"r²SCAN+rVV10": [5.8, 7.0, 7.8], "rev-vdW-DF2": [5.4, 6.7, 7.6], "optB88-vdW": [5.2, 6.5, 7.4], "HSE06-D3(BJ)": [3.5, 5.1, 6.3], "ωB97M-V": [2.4, 4.3, 5.5], "spread": [3.4, 2.7, 2.3]}, "desorption_of_its_by_product": {"log10_rate_constant_per_second": {"r²SCAN+rVV10": ["at once", "at once", "at once"], "rev-vdW-DF2": ["at once", "at once", "at once"], "optB88-vdW": [12.2, 12.8, "at once"], "HSE06-D3(BJ)": [12.5, 13.0, "at once"], "ωB97M-V": [12.8, "at once", "at once"]}}, "log10_chance_that_a_colliding_molecule_reacts_before_it_leaves": {"r²SCAN+rVV10": [-19.2, -16.6, -14.7], "rev-vdW-DF2": [-22.4, -19.2, -16.9], "optB88-vdW": [-17.5, -15.2, -13.6], "HSE06-D3(BJ)": [-19.1, -16.4, -14.6], "ωB97M-V": [-17.0, -14.8, -13.3], "spread": [5.4, 4.4, 3.6]}, "log10_rate_per_site_per_second_if_it_were_the_only_reaction": {"r²SCAN+rVV10": [-15.0, -12.4, -10.6], "rev-vdW-DF2": [-18.2, -15.0, -12.8], "optB88-vdW": [-13.3, -11.1, -9.5], "HSE06-D3(BJ)": [-14.8, -12.3, -10.5], "ωB97M-V": [-12.8, -10.6, -9.1], "spread": [5.4, 4.4, 3.7]}}, {"equation": "O–H* + Ru(tmm)(CO)₃ → O–Ru(CO)₃(tmm·H)*"}]}}, "run_times": ["annealing of the layer with the learned potential PET-MAD and D3(BJ), 2 runs (129 to 141 atoms): 707 to 1,006 s each on 16 vCPUs (AMD EPYC).", "search for the precursor's poses on the layer with the learned potential PET-MAD and D3(BJ), 2 runs (146 to 158 atoms): 1,078 to 1,148 s each on 16 vCPUs (AMD EPYC).", "search for the precursor's reaction in the layer with the learned potential PET-MAD and D3(BJ), 4 runs (146 to 158 atoms): 2,048 to 3,594 s each on 16 vCPUs (AMD EPYC, Intel Xeon).", "r²SCAN+rVV10 relaxation of a molecule in the DFT code, with the learned potential PET-MAD choosing the steps, 2 runs (2 to 17 atoms): 14 to 42 s each on 8 vCPUs (AMD EPYC).", "r²SCAN+rVV10 single point of a molecule in the DFT code, with a search for lower electronic states, 2 runs (2 to 17 atoms): 18 to 45 s each on 8 vCPUs (AMD EPYC).", "r²SCAN+rVV10 relaxation, with the learned potential PET-MAD choosing the steps, 20 runs (129 to 158 atoms): 34 to 368 s each on 16 vCPUs (AMD EPYC, Intel Xeon).", "anneals by molecular dynamics, and relaxations with a learned potential, and not DFT, 8 runs (146 to 158 atoms): 117 to 172 s each on one shared H100.", "r²SCAN+rVV10 single point, with a search for lower electronic states, 17 runs (129 to 158 atoms): 122 to 400 s each on 16 vCPUs (AMD EPYC, Intel Xeon).", "r²SCAN+rVV10 search for a saddle in the DFT code, with the learned potential PET-MAD choosing the steps, 7 runs (146 to 158 atoms): 380 to 814 s each on 16 vCPUs (AMD EPYC, Intel Xeon).", "rev-vdW-DF2 single point, with a search for lower electronic states, 4 runs (129 to 141 atoms): 79 to 92 s each on 16 vCPUs (AMD EPYC).", "optB88-vdW single point, with a search for lower electronic states, 4 runs (129 to 141 atoms): 80 to 102 s each on 16 vCPUs (AMD EPYC).", "HSE06-D3(BJ) single point, with a search for lower electronic states (141 atoms): 21 s on one H100.", "ωB97M-V single point, with a search for lower electronic states, 4 runs (129 to 141 atoms): 39 to 47 s each on one H200.", "rev-vdW-DF2 single point of a molecule in the DFT code, with a search for lower electronic states, 2 runs (2 to 17 atoms): 12 to 36 s each on 8 vCPUs (AMD EPYC).", "optB88-vdW single point of a molecule in the DFT code, with a search for lower electronic states, 2 runs (2 to 17 atoms): 10 to 38 s each on 8 vCPUs (AMD EPYC).", "HSE06-D3(BJ) single point of a molecule in the DFT code, with a search for lower electronic states (17 atoms): 16 s on one H200.", "ωB97M-V single point of a molecule in the DFT code, with a search for lower electronic states (17 atoms): 24 s on one H200.", "HSE06-D3(BJ) single point of a molecule in the DFT code, with a search for lower electronic states (2 atoms): 11 s on 8 vCPUs (AMD EPYC).", "ωB97M-V single point of a molecule in the DFT code, with a search for lower electronic states (2 atoms): 28 s on 8 vCPUs (AMD EPYC).", "rev-vdW-DF2 single points on 6 structures in the DFT code, with a search for lower electronic states (158 atoms): 796 s on 16 vCPUs (AMD EPYC).", "optB88-vdW single points on 6 structures in the DFT code, with a search for lower electronic states (158 atoms): 570 s on 16 vCPUs (AMD EPYC).", "HSE06-D3(BJ) single points on 6 structures in the DFT code, with a search for lower electronic states (158 atoms): 167 s on one H200.", "ωB97M-V single points on 6 structures in the DFT code, with a search for lower electronic states (158 atoms): 335 s on one H200.", "r²SCAN+rVV10 held relaxation, with the learned potential PET-MAD choosing the steps (146 atoms): 870 s on 16 vCPUs (Intel Xeon).", "HSE06-D3(BJ) single point, with a search for lower electronic states, 3 runs (129 atoms): 19 to 24 s each on one H200.", "rev-vdW-DF2 single points on 7 structures in the DFT code, with a search for lower electronic states (146 atoms): 630 s on 16 vCPUs (AMD EPYC).", "optB88-vdW single points on 7 structures in the DFT code, with a search for lower electronic states (146 atoms): 605 s on 16 vCPUs (AMD EPYC).", "HSE06-D3(BJ) single points on 7 structures in the DFT code, with a search for lower electronic states (146 atoms): 135 s on one H200.", "ωB97M-V single points on 7 structures in the DFT code, with a search for lower electronic states (146 atoms): 366 s on one H100."]}